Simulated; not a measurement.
{"property": "migration barrier of a dopant or an impurity", "host": "Cu", "host_structure": "fcc", "guest": "Pd", "defect": "Pd on a site of Cu, paired with a vacancy of Cu", "definition": "The highest point of the lowest path that was found on which the guest can travel without end in at least one direction, counted from the defect's lowest form (a form is a relaxed local minimum). As for diffusion in equilibrium, the path needn't pass through that form, though a guest that starts there has to get out of it first. Only paths on which the vacancy stays within 3.6 Å of the guest's site count, so the path has any way that the vacancy needs round the guest as well as their exchange. It leaves out the energy to form the vacancy.", "method": "Plane-wave PAW DFT in our DFT code, on the host's r²SCAN lattice, with the supercell fixed and all atoms free. Forms were relaxed from many starts and joined by climbing-image elastic bands, in r²SCAN at 420 eV, in 108 sites with 2×2×2 k-points. In all it took 7 relaxations and 7 bands in r²SCAN. r²SCAN's barrier is from single points on the deciding structures, at 520 eV with 4×4×4 k-points. It has no spin polarisation. There is no zero-point, thermal, spin–orbit or added dispersion term.", "known_errors": "r²SCAN missed 10 measured activation energies of solutes in Cu and Al by 0.23 eV on average (at worst 0.56 too low). No other host was checked. The search can miss a lower form or path. A second one, with other random starts and twice the effort, moved 3 of 97 barriers by over 0.1 eV. VASP, on the same structures, came within 0.02 eV of 18 r²SCAN barriers of closed-shell defects in hosts with a gap, on average, and 0.11 at worst.", "migration_barrier_eV": {"r2SCAN": 0.96}, "r2SCAN_barrier_is_for_travel": "in all three dimensions", "highest_hop_in_which_the_guest_moves": {"top_over_the_lowest_form_eV": {"r2SCAN": 0.96}, "top_over_its_own_lower_end_in_r2SCAN_as_relaxed_eV": 0.92}, "diffusion_by_thermal_vacancies": {"about": "The activation energy is the formation energy, less the binding (positive if they attract), plus the migration barrier, all in r²SCAN.", "r2SCAN_vacancy_formation_eV": 1.18, "r2SCAN_binding_of_the_lowest_pair_eV": 0.04, "r2SCAN_activation_energy_eV": 2.1}, "directions": {"about": "These are r²SCAN's as relaxed, and those by extent count from form A. Directions and planes are in the conventional cell, and stand for their equivalents, which together may span more dimensions than one path does. All but the lowest had a lighter search, and so are upper bounds.", "r2SCAN_barriers_by_extent_of_travel_eV": {"in all three dimensions": 0.92}}, "path": {"about": "Structures and energies here are r²SCAN's as relaxed, before the final single points, and energies count from form A. A letter stands for all of a form's copies by symmetry, and a hop may be taken either way. Up to five of the lowest forms are listed, with those on the path. Other atoms than those named may lie well off their sites.", "forms": {"A": {"r2SCAN_energy_eV": 0.0, "is": "Pd on a site of Cu, with a site of Cu empty 2.5 Å from its own. Nearest to the guest are 11 Cu at 2.54 to 2.63 Å."}, "B": {"r2SCAN_energy_eV": 0.05, "is": "Pd on a site of Cu, with a site of Cu empty 3.6 Å from its own. Nearest to the guest are 12 Cu at 2.57 to 2.58 Å."}}, "hops": [{"hop": 1, "between": ["A", "B"], "largest_moves": "Cu by 2.5 Å", "r2SCAN_energies_along_it_eV": [0.0, 0.17, 0.61, 0.79, 0.63, 0.23, 0.05]}, {"hop": 2, "between": ["A", "A"], "largest_moves": "Pd by 2.3 Å", "r2SCAN_energies_along_it_eV": [0.0, 0.17, 0.61, 0.92, 0.65, 0.16, 0.0], "is_the_highest": true}], "a_sequence_of_hops_that_repeats": [1, 1, 2], "at_the_highest_saddle": "Nearest to the guest are 4 Cu at 2.42 Å and 4 Cu at 2.75 to 2.76 Å."}, "r2SCAN_as_relaxed_by_sites_in_the_supercell_eV": {"108": 0.92}, "structures": {"about": "The cells are the host's r²SCAN ones. The atoms are those within 4.5 Å of the guest, in Å from it, as r²SCAN relaxed them. The saddle needn't lie beside the lowest form.", "space_group": "Fm-3m (225)", "conventional_cell_ang": [[3.577, 0.0, 0.0], [0.0, 3.577, 0.0], [0.0, 0.0, 3.577]], "supercell_ang": [[0.0, 0.0, 10.73], [10.73, 0.0, 0.0], [0.0, 10.73, 0.0]], "lowest_form": ["Pd 0.00 0.00 0.00", "Cu -0.06 1.76 1.83", "Cu 1.76 -0.06 1.83", "Cu 1.76 -0.06 -1.83", "Cu -0.06 1.76 -1.83", "Cu 1.76 -1.87 0.00", "Cu -1.87 1.76 0.00", "Cu -1.87 -0.06 -1.81", "Cu -0.06 -1.87 1.81", "Cu -0.06 -1.87 -1.81", "Cu -1.87 -0.06 1.81", "Cu -1.86 -1.86 0.00", "Cu 3.48 -0.04 0.00", "Cu -0.04 3.49 0.00", "Cu -0.06 -0.06 -3.58", "Cu -0.06 -0.06 3.58", "Cu -0.06 -3.64 0.00", "Cu -3.64 -0.06 0.00", "Cu 3.50 1.73 -1.77", "Cu 3.50 1.73 1.78", "Cu 1.73 3.50 -1.78", "Cu 1.73 3.50 1.78", "Cu 1.73 1.73 3.58", "Cu 1.73 1.73 -3.58", "Cu 3.52 -1.85 -1.79", "Cu 3.52 -1.85 1.79", "Cu -1.85 3.52 -1.79", "Cu -1.85 3.52 1.79", "Cu 1.73 -1.86 3.59", "Cu 1.73 -1.86 -3.59", "Cu -1.86 1.73 -3.59", "Cu -1.86 1.73 3.59", "Cu 1.73 -3.65 1.79", "Cu 1.73 -3.65 -1.79", "Cu -3.65 1.73 -1.79", "Cu -3.65 1.73 1.79", "Cu -1.86 -1.86 -3.58", "Cu -1.86 -1.86 3.58", "Cu -1.85 -3.65 1.79", "Cu -1.85 -3.65 -1.79", "Cu -3.65 -1.85 1.79", "Cu -3.65 -1.85 -1.79"], "highest_saddle": ["Pd 0.00 0.00 0.00", "Cu -0.96 0.96 2.00", "Cu -0.96 0.96 -2.01", "Cu 0.96 -0.96 2.00", "Cu 0.96 -0.96 -2.00", "Cu -0.87 2.61 0.00", "Cu -2.61 0.87 0.00", "Cu 2.61 -0.87 0.00", "Cu 0.87 -2.61 0.00", "Cu -2.64 -0.88 1.78", "Cu -2.64 -0.88 -1.78", "Cu 0.88 2.64 1.78", "Cu 0.88 2.64 -1.78", "Cu -0.87 -2.64 -1.78", "Cu -0.87 -2.64 1.78", "Cu 2.64 0.87 1.78", "Cu 2.64 0.87 -1.78", "Cu -2.64 -2.64 0.00", "Cu 2.64 2.64 0.00", "Cu -0.91 -0.91 3.63", "Cu 0.91 0.91 3.63", "Cu -0.91 -0.91 -3.63", "Cu 0.91 0.91 -3.63", "Cu -2.69 2.69 1.79", "Cu -2.69 2.69 -1.79", "Cu 2.69 -2.69 1.79", "Cu 2.69 -2.69 -1.79"]}, "warnings_in_any_run_including_those_set_aside": {"cutoff_below_recommended": "The cutoff of 420 eV is below the recommended 500 eV."}, "run_times": ["a stretch of the search, which is many r²SCAN relaxations and elastic bands, in our DFT code (107 atoms): 5,073 s on 16 vCPUs (AMD EPYC).", "r²SCAN single point, at the higher cutoff and on the finer mesh, in our DFT code, 4 runs (107 atoms): 509 to 622 s each on 16 vCPUs (AMD EPYC).", "r²SCAN relaxation and single point of a cell without the pair, in our DFT code, 3 runs (107 to 108 atoms): 389 to 640 s each on 16 vCPUs (AMD EPYC)."]}